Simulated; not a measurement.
{"material": "amorphous Sm₀.₉Ta₀.₁O₁.₆ on GaN", "family": "amorphous insulators on GaN and silicon carbide", "design": {"channel": "GaN", "host": "Sm", "guest": "Ta", "share": 0.1, "nitrogen": 0}, "what": "one periodic stack of amorphous Sm₀.₉Ta₀.₁O₁.₆ and GaN(0001), with two interfaces", "formula": "Ga120Sm36Ta4H18N120O73", "method": "Quenched from the melt with the learned potential PET-MAD, and partly relaxed in r²SCAN (our DFT code) with the channel's inner planes held. The barriers use this stack's line-up, HSE06 edges for the channel, and dielectric-dependent PBE0 edges for the vibrating glass. The channel is two mirrored halves, whose backs are capped with hydrogen and face each other across a gap.", "check_against_measurements": {"summary": "Barriers for holes were compared with 18 photoemission values from three groups, mostly of simple oxides on GaN. A change of insulator within one group's values was 0.63 eV off, against 1.03 eV for predicting no change, but among the metal oxides alone it was hardly better than predicting no change. Barriers for electrons failed the same check (1.6 eV off, no better than no change), and oxynitrides, the interface's own dipole and the other properties are unchecked.", "properties": {"barrier for holes": {"bar": "missed, with an error in a change of 0.63 eV, where 0.5 was allowed and predicting no change gives 1.03", "least_change_taken_as_resolved": "0.65 eV"}}, "failed": {"barrier for electrons": "an error in a change of 1.63 eV, against a bar of 0.50 and 1.60 for predicting no change"}}, "known_limit": "Against 12 measured cases on GaN and SiC, ten of this method's conduction edges were within about 0.8 eV, as often high as low. MgO's was about 3 eV too low, and that of an oxide of Al and Ti 1.5 eV too high. So a change in the barrier for electrons between insulators was no better than predicting none. Where our DFT code holds a lanthanide's 4f shell in the core, it uses pslibrary's PAW files with an added f projector. That projector was set by agreement with VASP, so a repeat in VASP isn't wholly independent.", "caveats": ["The learned potential treated Sm as Y. DFT has Sm with its 4f shell in the core, so the edges leave out any 4f levels.", "By our own rule, a cell is partly crystallised if its cations' strongest Bragg peak is over half a perfect crystal's. Glassy ones have 0.15 to 0.4 of it, and some lie between.", "The hybrid's gaps of these glasses can miss those of real films by about 2 eV either way. Silica's is 9.9 eV against a measured 8.9 (Afanas'ev and Stesmans, 2000), and MgO's barriers on GaN are 2.3 eV for holes and 0.1 for electrons, against a measured 1.2 and 2.8 (Supardan and colleagues, 2019)."], "quench_ps": 13.8, "partly_crystallised": false, "strongest_bragg_peak_of_the_cations": 0.293, "barriers_ev": {"electrons": 0.85, "holes": 1.352}, "r2scan_gap_at_one_k_point_ev": 2.393, "largest_force_left_ev_angstrom": 0.334, "structure_from_learned_potential": {"lattice_angstrom": [[9.567, 5.524, 0.0], [-9.567, 5.524, 0.0], [0.0, 0.0, 45.794]], "sites_fractional": [["Ga", 0.0003, 0.505, 0.6128], ["Ga", 0.1716, 0.8428, 0.6144], ["Ga", 0.998, 0.0004, 0.6126], ["Ga", 0.1683, 0.3365, 0.6135], ["Ga", 0.3327, 0.6742, 0.6142], ["Ga", 0.3339, 0.1766, 0.6117], ["Ga", 0.4986, 0.5028, 0.6128], ["Ga", 0.6665, 0.8336, 0.6132], ["Ga", 0.511, 0.0038, 0.6089], ["Ga", 0.6619, 0.3351, 0.6145], ["Ga", 0.8349, 0.6663, 0.61], ["Ga", 0.8366, 0.1741, 0.6146], ["N", 0.1657, 0.6729, 0.5997], ["N", 0.3398, 0.0081, 0.5994], ["N", 0.164, 0.1689, 0.5986], ["N", 0.3307, 0.5048, 0.5994], ["N", 0.5011, 0.832, 0.5977], ["N", 0.5005, 0.3388, 0.598], ["N", 0.6668, 0.6685, 0.5984], ["N", 0.832, 0.0046, 0.5999], ["N", 0.6748, 0.1767, 0.5983], ["N", 0.8318, 0.4962, 0.5984], ["N", 0.0044, 0.8378, 0.5985], ["N", 0.0023, 0.3382, 0.5997], ["Ga", 0.1667, 0.6676, 0.5566], ["Ga", 0.3336, 0.0008, 0.5562], ["Ga", 0.1662, 0.1671, 0.556], ["Ga", 0.3328, 0.5006, 0.5566], ["Ga", 0.5, 0.832, 0.5556], ["Ga", 0.5007, 0.3342, 0.5559], ["Ga", 0.6661, 0.6667, 0.556], ["Ga", 0.8328, 0.0008, 0.5567], ["Ga", 0.6691, 0.1695, 0.556], ["Ga", 0.8328, 0.4984, 0.556], ["Ga", 0.0014, 0.8343, 0.556], ["Ga", 0.0001, 0.3337, 0.5566], ["N", 0.0, 0.5, 0.542], ["N", 0.1667, 0.8333, 0.542], ["N", 0.0, 0.0, 0.542], ["N", 0.1667, 0.3333, 0.542], ["N", 0.3333, 0.6667, 0.542], ["N", 0.3333, 0.1667, 0.542], ["N", 0.5, 0.5, 0.542], ["N", 0.6667, 0.8333, 0.542], ["N", 0.5, 0.0, 0.542], ["N", 0.6667, 0.3333, 0.542], ["N", 0.8333, 0.6667, 0.542], ["N", 0.8333, 0.1667, 0.542], ["Ga", 0.0, 0.5, 0.4993], ["Ga", 0.1667, 0.8333, 0.4993], ["Ga", 0.0, 0.0, 0.4993], ["Ga", 0.1667, 0.3333, 0.4993], ["Ga", 0.3333, 0.6667, 0.4993], ["Ga", 0.3333, 0.1667, 0.4993], ["Ga", 0.5, 0.5, 0.4993], ["Ga", 0.6667, 0.8333, 0.4993], ["Ga", 0.5, 0.0, 0.4993], ["Ga", 0.6667, 0.3333, 0.4993], ["Ga", 0.8333, 0.6667, 0.4993], ["Ga", 0.8333, 0.1667, 0.4993], ["N", 0.1667, 0.6667, 0.4853], ["N", 0.3333, 1.0, 0.4853], ["N", 0.1667, 0.1667, 0.4853], ["N", 0.3333, 0.5, 0.4853], ["N", 0.5, 0.8333, 0.4853], ["N", 0.5, 0.3333, 0.4853], ["N", 0.6667, 0.6667, 0.4853], ["N", 0.8333, 1.0, 0.4853], ["N", 0.6667, 0.1667, 0.4853], ["N", 0.8333, 0.5, 0.4853], ["N", 0.0, 0.8333, 0.4853], ["N", 1.0, 0.3333, 0.4853], ["Ga", 0.1667, 0.6667, 0.4426], ["Ga", 0.3333, 1.0, 0.4426], ["Ga", 0.1667, 0.1667, 0.4426], ["Ga", 0.3333, 0.5, 0.4426], ["Ga", 0.5, 0.8333, 0.4426], ["Ga", 0.5, 0.3333, 0.4426], ["Ga", 0.6667, 0.6667, 0.4426], ["Ga", 0.8333, 1.0, 0.4426], ["Ga", 0.6667, 0.1667, 0.4426], ["Ga", 0.8333, 0.5, 0.4426], ["Ga", 0.0, 0.8333, 0.4426], ["Ga", 1.0, 0.3333, 0.4426], ["N", 0.0, 0.5, 0.4286], ["N", 0.1667, 0.8333, 0.4286], ["N", 0.0, 0.0, 0.4286], ["N", 0.1667, 0.3333, 0.4286], ["N", 0.3333, 0.6667, 0.4286], ["N", 0.3333, 0.1667, 0.4286], ["N", 0.5, 0.5, 0.4286], ["N", 0.6667, 0.8333, 0.4286], ["N", 0.5, 0.0, 0.4286], ["N", 0.6667, 0.3333, 0.4286], ["N", 0.8333, 0.6667, 0.4286], ["N", 0.8333, 0.1667, 0.4286], ["Ga", 0.0, 0.5, 0.3858], ["Ga", 0.1667, 0.8333, 0.3858], ["Ga", 0.0, 0.0, 0.3858], ["Ga", 0.1667, 0.3333, 0.3858], ["Ga", 0.3333, 0.6667, 0.3858], ["Ga", 0.3333, 0.1667, 0.3858], ["Ga", 0.5, 0.5, 0.3858], ["Ga", 0.6667, 0.8333, 0.3858], ["Ga", 0.5, 0.0, 0.3858], ["Ga", 0.6667, 0.3333, 0.3858], ["Ga", 0.8333, 0.6667, 0.3858], ["Ga", 0.8333, 0.1667, 0.3858], ["N", 0.1667, 0.6667, 0.3719], ["N", 0.3333, 1.0, 0.3719], ["N", 0.1667, 0.1667, 0.3719], ["N", 0.3333, 0.5, 0.3719], ["N", 0.5, 0.8333, 0.3719], ["N", 0.5, 0.3333, 0.3719], ["N", 0.6667, 0.6667, 0.3719], ["N", 0.8333, 1.0, 0.3719], ["N", 0.6667, 0.1667, 0.3719], ["N", 0.8333, 0.5, 0.3719], ["N", 0.0, 0.8333, 0.3719], ["N", 1.0, 0.3333, 0.3719], ["H", 0.3333, 1.0, 0.3496], ["H", 0.1667, 0.1667, 0.3496], ["H", 0.3333, 0.5, 0.3496], ["H", 0.5, 0.8333, 0.3496], ["H", 0.6667, 0.6667, 0.3496], ["H", 0.6667, 0.1667, 0.3496], ["H", 0.8333, 0.5, 0.3496], ["H", 0.0, 0.8333, 0.3496], ["H", 1.0, 0.3333, 0.3496], ["Ga", 0.9905, 0.4912, 0.9997], ["Ga", 0.1711, 0.8299, 0.0002], ["Ga", 0.0016, 0.9954, 0.9997], ["Ga", 0.1667, 0.3364, 0.9978], ["Ga", 0.3294, 0.6651, 0.9972], ["Ga", 0.3291, 0.1664, 0.0018], ["Ga", 0.5029, 0.4964, 0.999], ["Ga", 0.6645, 0.8245, 0.0008], ["Ga", 0.5062, 0.0118, 0.9974], ["Ga", 0.6643, 0.336, 0.0024], ["Ga", 0.841, 0.668, 0.0014], ["Ga", 0.8363, 0.156, 0.0005], ["N", 0.1627, 0.6578, 0.0132], ["N", 0.3365, 0.0007, 0.0136], ["N", 0.1615, 0.1679, 0.0139], ["N", 0.3359, 0.5022, 0.012], ["N", 0.4975, 0.8357, 0.0111], ["N", 0.4961, 0.3311, 0.0155], ["N", 0.6688, 0.6611, 0.0147], ["N", 0.8327, 0.9899, 0.0146], ["N", 0.6724, 0.1686, 0.0134], ["N", 0.8327, 0.4987, 0.0156], ["N", 0.0076, 0.8348, 0.0147], ["N", 0.9989, 0.3285, 0.0137], ["Ga", 0.1662, 0.665, 0.0561], ["Ga", 0.3342, 0.0001, 0.0564], ["Ga", 0.1654, 0.1671, 0.0564], ["Ga", 0.3337, 0.5003, 0.0555], ["Ga", 0.4991, 0.8338, 0.0554], ["Ga", 0.4995, 0.3337, 0.0573], ["Ga", 0.6668, 0.6654, 0.0568], ["Ga", 0.8336, 0.9986, 0.0569], ["Ga", 0.6674, 0.1665, 0.0564], ["Ga", 0.8338, 0.5001, 0.0574], ["Ga", 0.0012, 0.834, 0.0569], ["Ga", 0.0003, 0.3328, 0.0563], ["N", 0.0, 0.5, 0.0707], ["N", 0.1667, 0.8333, 0.0707], ["N", 0.0, 0.0, 0.0707], ["N", 0.1667, 0.3333, 0.0707], ["N", 0.3333, 0.6667, 0.0707], ["N", 0.3333, 0.1667, 0.0707], ["N", 0.5, 0.5, 0.0707], ["N", 0.6667, 0.8333, 0.0707], ["N", 0.5, 0.0, 0.0707], ["N", 0.6667, 0.3333, 0.0707], ["N", 0.8333, 0.6667, 0.0707], ["N", 0.8333, 0.1667, 0.0707], ["Ga", 0.0, 0.5, 0.1134], ["Ga", 0.1667, 0.8333, 0.1134], ["Ga", 0.0, 0.0, 0.1134], ["Ga", 0.1667, 0.3333, 0.1134], ["Ga", 0.3333, 0.6667, 0.1134], ["Ga", 0.3333, 0.1667, 0.1134], ["Ga", 0.5, 0.5, 0.1134], ["Ga", 0.6667, 0.8333, 0.1134], ["Ga", 0.5, 0.0, 0.1134], ["Ga", 0.6667, 0.3333, 0.1134], ["Ga", 0.8333, 0.6667, 0.1134], ["Ga", 0.8333, 0.1667, 0.1134], ["N", 0.1667, 0.6667, 0.1274], ["N", 0.3333, 1.0, 0.1274], ["N", 0.1667, 0.1667, 0.1274], ["N", 0.3333, 0.5, 0.1274], ["N", 0.5, 0.8333, 0.1274], ["N", 0.5, 0.3333, 0.1274], ["N", 0.6667, 0.6667, 0.1274], ["N", 0.8333, 1.0, 0.1274], ["N", 0.6667, 0.1667, 0.1274], ["N", 0.8333, 0.5, 0.1274], ["N", 0.0, 0.8333, 0.1274], ["N", 1.0, 0.3333, 0.1274], ["Ga", 0.1667, 0.6667, 0.1701], ["Ga", 0.3333, 1.0, 0.1701], ["Ga", 0.1667, 0.1667, 0.1701], ["Ga", 0.3333, 0.5, 0.1701], ["Ga", 0.5, 0.8333, 0.1701], ["Ga", 0.5, 0.3333, 0.1701], ["Ga", 0.6667, 0.6667, 0.1701], ["Ga", 0.8333, 1.0, 0.1701], ["Ga", 0.6667, 0.1667, 0.1701], ["Ga", 0.8333, 0.5, 0.1701], ["Ga", 0.0, 0.8333, 0.1701], ["Ga", 1.0, 0.3333, 0.1701], ["N", 0.0, 0.5, 0.1841], ["N", 0.1667, 0.8333, 0.1841], ["N", 0.0, 0.0, 0.1841], ["N", 0.1667, 0.3333, 0.1841], ["N", 0.3333, 0.6667, 0.1841], ["N", 0.3333, 0.1667, 0.1841], ["N", 0.5, 0.5, 0.1841], ["N", 0.6667, 0.8333, 0.1841], ["N", 0.5, 0.0, 0.1841], ["N", 0.6667, 0.3333, 0.1841], ["N", 0.8333, 0.6667, 0.1841], ["N", 0.8333, 0.1667, 0.1841], ["Ga", 0.0, 0.5, 0.2269], ["Ga", 0.1667, 0.8333, 0.2269], ["Ga", 0.0, 0.0, 0.2269], ["Ga", 0.1667, 0.3333, 0.2269], ["Ga", 0.3333, 0.6667, 0.2269], ["Ga", 0.3333, 0.1667, 0.2269], ["Ga", 0.5, 0.5, 0.2269], ["Ga", 0.6667, 0.8333, 0.2269], ["Ga", 0.5, 0.0, 0.2269], ["Ga", 0.6667, 0.3333, 0.2269], ["Ga", 0.8333, 0.6667, 0.2269], ["Ga", 0.8333, 0.1667, 0.2269], ["N", 0.1667, 0.6667, 0.2408], ["N", 0.3333, 1.0, 0.2408], ["N", 0.1667, 0.1667, 0.2408], ["N", 0.3333, 0.5, 0.2408], ["N", 0.5, 0.8333, 0.2408], ["N", 0.5, 0.3333, 0.2408], ["N", 0.6667, 0.6667, 0.2408], ["N", 0.8333, 1.0, 0.2408], ["N", 0.6667, 0.1667, 0.2408], ["N", 0.8333, 0.5, 0.2408], ["N", 0.0, 0.8333, 0.2408], ["N", 1.0, 0.3333, 0.2408], ["H", 0.3333, 1.0, 0.2631], ["H", 0.1667, 0.1667, 0.2631], ["H", 0.3333, 0.5, 0.2631], ["H", 0.5, 0.8333, 0.2631], ["H", 0.6667, 0.6667, 0.2631], ["H", 0.6667, 0.1667, 0.2631], ["H", 0.8333, 0.5, 0.2631], ["H", 0.0, 0.8333, 0.2631], ["H", 1.0, 0.3333, 0.2631], ["O", 0.2098, 0.8738, 0.6547], ["O", 0.9757, 0.7071, 0.6996], ["O", 0.5644, 0.0929, 0.7643], ["O", 0.6267, 0.3272, 0.7155], ["O", 0.2543, 0.5349, 0.8856], ["O", 0.26, 0.9426, 0.7864], ["Sm", 0.1661, 0.7045, 0.6854], ["Sm", 0.7744, 0.261, 0.9409], ["O", 0.7885, 0.8927, 0.7558], ["Sm", 0.6778, 0.0021, 0.6812], ["O", 0.9062, 0.3836, 0.7072], ["O", 0.8815, 0.6733, 0.9623], ["Sm", 0.0408, 0.8287, 0.9333], ["O", 0.0501, 0.2398, 0.7095], ["O", 0.3209, 0.6624, 0.9543], ["O", 0.8087, 0.2401, 0.8431], ["O", 0.7749, 0.9429, 0.854], ["Sm", 0.4924, 0.6488, 0.9329], ["O", 0.0266, 0.7064, 0.7896], ["Sm", 0.3132, 0.0039, 0.8669], ["Ta", 0.019, 0.3542, 0.679], ["O", 0.9027, 0.7948, 0.8278], ["O", 0.7884, 0.101, 0.7259], ["Sm", 0.3906, 0.4454, 0.8698], ["Ta", 0.1876, 0.649, 0.8631], ["Sm", 0.8403, 0.4178, 0.8716], ["O", 0.5242, 0.0592, 0.9558], ["Ta", 0.94, 0.0878, 0.7448], ["O", 0.3338, 0.6993, 0.654], ["O", 0.338, 0.8183, 0.8837], ["Sm", 0.1403, 0.131, 0.6814], ["O", 0.1627, 0.3544, 0.9567], ["O", 0.6144, 0.8042, 0.7107], ["O", 0.126, 0.2305, 0.761], ["O", 0.2879, 0.0014, 0.9138], ["O", 0.6591, 0.6624, 0.7922], ["O", 0.0317, 0.5137, 0.841], ["O", 0.029, 0.9774, 0.7855], ["O", 0.5684, 0.557, 0.8998], ["Sm", 0.1604, 0.1855, 0.9331], ["Sm", 0.8056, 0.4906, 0.6831], ["Sm", 0.7483, 0.2828, 0.7431], ["O", 0.8593, 0.1973, 0.6572], ["O", 0.6535, 0.3463, 0.9626], ["O", 0.554, 0.0177, 0.648], ["Sm", 0.3776, 0.8743, 0.9321], ["O", 0.8257, 0.1149, 0.9606], ["Sm", 0.929, 0.1576, 0.8685], ["O", 0.3714, 0.4079, 0.8207], ["O", 0.1528, 0.8056, 0.846], ["O", 0.5847, 0.8638, 0.9096], ["O", 0.3275, 0.1885, 0.6522], ["O", 0.6812, 0.347, 0.9073], ["Sm", 0.4053, 0.0527, 0.6693], ["Sm", 0.2229, 0.4404, 0.7386], ["O", 0.8409, 0.7584, 0.9098], ["Sm", 0.4595, 0.6272, 0.8071], ["Sm", 0.64, 0.1221, 0.8105], ["O", 0.7462, 0.5234, 0.8485], ["Sm", 0.9752, 0.3513, 0.8062], ["O", 0.6753, 0.5909, 0.6961], ["O", 0.4709, 0.4942, 0.6522], ["O", 0.928, 0.3104, 0.9035], ["O", 0.0061, 0.5006, 0.6553], ["O", 0.4196, 0.4786, 0.7192], ["O", 0.1951, 0.8201, 0.9606], ["Sm", 0.8387, 0.7955, 0.678], ["O", 0.6336, 0.3287, 0.6547], ["Sm", 0.4627, 0.2175, 0.9309], ["O", 0.6572, 0.7886, 0.9615], ["Sm", 0.4616, 0.643, 0.6794], ["O", 0.056, 0.6178, 0.8963], ["O", 0.1997, 0.0585, 0.8348], ["O", 0.8637, 0.1323, 0.7818], ["Ta", 0.0951, 0.8824, 0.8131], ["O", 0.212, 0.7991, 0.7344], ["Sm", 0.6313, 0.6381, 0.7402], ["O", 0.118, 0.4925, 0.7731], ["O", 0.4104, 0.6822, 0.7618], ["O", 0.7798, 0.3551, 0.7897], ["O", 0.9868, 0.9842, 0.6529], ["O", 0.5178, 0.4964, 0.9587], ["Sm", 0.7457, 0.7084, 0.8668], ["O", 0.5375, 0.6701, 0.8515], ["Sm", 0.1113, 0.4899, 0.9287], ["Sm", 0.7093, 0.5388, 0.9344], ["O", 0.3192, 0.1341, 0.7071], ["O", 0.3324, 0.2672, 0.8993], ["O", 0.5068, 0.0484, 0.848], ["O", 0.3099, 0.6907, 0.8282], ["O", 0.8459, 0.6525, 0.6488], ["Sm", 0.368, 0.0293, 0.7411], ["O", 0.6676, 0.8251, 0.6541], ["O", 0.3129, 0.1803, 0.9626], ["O", 0.0693, 0.2487, 0.8323], ["O", 0.5968, 0.9005, 0.8036], ["O", 0.4866, 0.9808, 0.7078], ["Sm", 0.8029, 0.9052, 0.8048], ["O", 0.1448, 0.3161, 0.6546], ["O", 0.989, 0.0696, 0.9035], ["O", 0.99, 0.9745, 0.7185], ["O", 0.9523, 0.4478, 0.9602], ["Sm", 0.8057, 0.9442, 0.932], ["Sm", 0.5433, 0.8685, 0.8611], ["Sm", 0.7972, 0.568, 0.8007], ["O", 0.0065, 0.9824, 0.9586], ["Sm", 0.1992, 0.2121, 0.8053], ["O", 0.1902, 0.5191, 0.6978], ["Sm", 0.4855, 0.3629, 0.6874], ["Sm", 0.5908, 0.909, 0.7504], ["O", 0.8056, 0.608, 0.752], ["Sm", 0.2322, 0.7152, 0.7802], ["Sm", 0.0017, 0.7904, 0.7431]]}, "structure_after_r2scan": {"lattice_angstrom": [[9.567, 5.524, 0.0], [-9.567, 5.524, 0.0], [0.0, 0.0, 45.794]], "sites_fractional": [["Ga", 0.0026, 0.5059, 0.6123], ["Ga", 0.1735, 0.8454, 0.6146], ["Ga", 0.9943, 0.9986, 0.6119], ["Ga", 0.1691, 0.3366, 0.6124], ["Ga", 0.3314, 0.6743, 0.6123], ["Ga", 0.3334, 0.1758, 0.611], ["Ga", 0.4999, 0.5042, 0.6115], ["Ga", 0.6652, 0.833, 0.6119], ["Ga", 0.5115, 0.0025, 0.6082], ["Ga", 0.6605, 0.3332, 0.6121], ["Ga", 0.8354, 0.6665, 0.6092], ["Ga", 0.8377, 0.176, 0.6137], ["N", 0.165, 0.6749, 0.599], ["N", 0.3418, 0.009, 0.599], ["N", 0.1623, 0.1671, 0.5984], ["N", 0.3313, 0.5052, 0.5987], ["N", 0.5006, 0.8315, 0.5967], ["N", 0.499, 0.3388, 0.5971], ["N", 0.6682, 0.6692, 0.5975], ["N", 0.8306, 0.0054, 0.5991], ["N", 0.6749, 0.1755, 0.5974], ["N", 0.8327, 0.4961, 0.598], ["N", 0.0051, 0.8383, 0.5984], ["N", 0.0037, 0.3392, 0.5989], ["Ga", 0.1663, 0.6681, 0.5563], ["Ga", 0.3338, 0.0009, 0.5561], ["Ga", 0.1658, 0.1668, 0.5559], ["Ga", 0.3329, 0.5007, 0.5562], ["Ga", 0.5, 0.8321, 0.555], ["Ga", 0.5003, 0.3342, 0.5554], ["Ga", 0.6663, 0.6669, 0.5555], ["Ga", 0.8326, 0.001, 0.5563], ["Ga", 0.6691, 0.169, 0.5554], ["Ga", 0.8332, 0.4985, 0.5558], ["Ga", 0.0017, 0.8344, 0.556], ["Ga", 0.0002, 0.3339, 0.5563], ["N", 0.0, 0.5, 0.542], ["N", 0.1667, 0.8333, 0.542], ["N", 0.0, 0.0, 0.542], ["N", 0.1667, 0.3333, 0.542], ["N", 0.3333, 0.6667, 0.542], ["N", 0.3333, 0.1667, 0.542], ["N", 0.5, 0.5, 0.542], ["N", 0.6667, 0.8333, 0.542], ["N", 0.5, 0.0, 0.542], ["N", 0.6667, 0.3333, 0.542], ["N", 0.8333, 0.6667, 0.542], ["N", 0.8333, 0.1667, 0.542], ["Ga", 0.0, 0.5, 0.4993], ["Ga", 0.1667, 0.8333, 0.4993], ["Ga", 0.0, 0.0, 0.4993], ["Ga", 0.1667, 0.3333, 0.4993], ["Ga", 0.3333, 0.6667, 0.4993], ["Ga", 0.3333, 0.1667, 0.4993], ["Ga", 0.5, 0.5, 0.4993], ["Ga", 0.6667, 0.8333, 0.4993], ["Ga", 0.5, 0.0, 0.4993], ["Ga", 0.6667, 0.3333, 0.4993], ["Ga", 0.8333, 0.6667, 0.4993], ["Ga", 0.8333, 0.1667, 0.4993], ["N", 0.1667, 0.6667, 0.4853], ["N", 0.3333, 1.0, 0.4853], ["N", 0.1667, 0.1667, 0.4853], ["N", 0.3333, 0.5, 0.4853], ["N", 0.5, 0.8333, 0.4853], ["N", 0.5, 0.3333, 0.4853], ["N", 0.6667, 0.6667, 0.4853], ["N", 0.8333, 1.0, 0.4853], ["N", 0.6667, 0.1667, 0.4853], ["N", 0.8333, 0.5, 0.4853], ["N", 0.0, 0.8333, 0.4853], ["N", 1.0, 0.3333, 0.4853], ["Ga", 0.1667, 0.6667, 0.4426], ["Ga", 0.3333, 1.0, 0.4426], ["Ga", 0.1667, 0.1667, 0.4426], ["Ga", 0.3333, 0.5, 0.4426], ["Ga", 0.5, 0.8333, 0.4426], ["Ga", 0.5, 0.3333, 0.4426], ["Ga", 0.6667, 0.6667, 0.4426], ["Ga", 0.8333, 1.0, 0.4426], ["Ga", 0.6667, 0.1667, 0.4426], ["Ga", 0.8333, 0.5, 0.4426], ["Ga", 0.0, 0.8333, 0.4426], ["Ga", 1.0, 0.3333, 0.4426], ["N", 0.0, 0.5, 0.4286], ["N", 0.1667, 0.8333, 0.4286], ["N", 0.0, 0.0, 0.4286], ["N", 0.1667, 0.3333, 0.4286], ["N", 0.3333, 0.6667, 0.4286], ["N", 0.3333, 0.1667, 0.4286], ["N", 0.5, 0.5, 0.4286], ["N", 0.6667, 0.8333, 0.4286], ["N", 0.5, 0.0, 0.4286], ["N", 0.6667, 0.3333, 0.4286], ["N", 0.8333, 0.6667, 0.4286], ["N", 0.8333, 0.1667, 0.4286], ["Ga", 0.0, 0.5, 0.3858], ["Ga", 0.1667, 0.8333, 0.3858], ["Ga", 0.0, 0.0, 0.3858], ["Ga", 0.1667, 0.3333, 0.3858], ["Ga", 0.3333, 0.6667, 0.3858], ["Ga", 0.3333, 0.1667, 0.3858], ["Ga", 0.5, 0.5, 0.3858], ["Ga", 0.6667, 0.8333, 0.3858], ["Ga", 0.5, 0.0, 0.3858], ["Ga", 0.6667, 0.3333, 0.3858], ["Ga", 0.8333, 0.6667, 0.3858], ["Ga", 0.8333, 0.1667, 0.3858], ["N", 0.1667, 0.6667, 0.3719], ["N", 0.3333, 1.0, 0.3719], ["N", 0.1667, 0.1667, 0.3719], ["N", 0.3333, 0.5, 0.3719], ["N", 0.5, 0.8333, 0.3719], ["N", 0.5, 0.3333, 0.3719], ["N", 0.6667, 0.6667, 0.3719], ["N", 0.8333, 1.0, 0.3719], ["N", 0.6667, 0.1667, 0.3719], ["N", 0.8333, 0.5, 0.3719], ["N", 0.0, 0.8333, 0.3719], ["N", 1.0, 0.3333, 0.3719], ["H", 0.3333, 1.0, 0.3496], ["H", 0.1667, 0.1667, 0.3496], ["H", 0.3333, 0.5, 0.3496], ["H", 0.5, 0.8333, 0.3496], ["H", 0.6667, 0.6667, 0.3496], ["H", 0.6667, 0.1667, 0.3496], ["H", 0.8333, 0.5, 0.3496], ["H", 0.0, 0.8333, 0.3496], ["H", 1.0, 0.3333, 0.3496], ["Ga", 0.984, 0.4864, 0.0003], ["Ga", 0.1684, 0.8274, 0.9991], ["Ga", 0.9963, 0.9893, 0.0019], ["Ga", 0.1701, 0.3401, 0.0007], ["Ga", 0.328, 0.6623, 0.9984], ["Ga", 0.3261, 0.163, 0.0005], ["Ga", 0.5041, 0.4934, 0.0009], ["Ga", 0.6593, 0.8187, 0.0019], ["Ga", 0.5085, 0.0032, 0.9996], ["Ga", 0.6588, 0.3274, 0.0033], ["Ga", 0.8423, 0.6678, 0.0025], ["Ga", 0.8421, 0.1539, 0.0016], ["N", 0.1589, 0.6548, 0.0129], ["N", 0.3366, 0.9984, 0.0128], ["N", 0.1592, 0.1656, 0.0141], ["N", 0.3398, 0.5033, 0.0136], ["N", 0.4946, 0.8291, 0.0134], ["N", 0.4916, 0.3247, 0.016], ["N", 0.6699, 0.6589, 0.0154], ["N", 0.8278, 0.9843, 0.0156], ["N", 0.6758, 0.1651, 0.0141], ["N", 0.8269, 0.494, 0.0158], ["N", 0.0086, 0.8324, 0.0159], ["N", 0.9995, 0.3289, 0.0147], ["Ga", 0.1656, 0.6651, 0.0559], ["Ga", 0.3337, 0.9999, 0.0559], ["Ga", 0.1657, 0.167, 0.0566], ["Ga", 0.3346, 0.5012, 0.0564], ["Ga", 0.4986, 0.8328, 0.0563], ["Ga", 0.4985, 0.3325, 0.0576], ["Ga", 0.6672, 0.6654, 0.0573], ["Ga", 0.8327, 0.9979, 0.0575], ["Ga", 0.668, 0.1662, 0.0568], ["Ga", 0.833, 0.4996, 0.0575], ["Ga", 0.0016, 0.8335, 0.0575], ["Ga", 0.0001, 0.3332, 0.0569], ["N", 0.0, 0.5, 0.0707], ["N", 0.1667, 0.8333, 0.0707], ["N", 0.0, 0.0, 0.0707], ["N", 0.1667, 0.3333, 0.0707], ["N", 0.3333, 0.6667, 0.0707], ["N", 0.3333, 0.1667, 0.0707], ["N", 0.5, 0.5, 0.0707], ["N", 0.6667, 0.8333, 0.0707], ["N", 0.5, 0.0, 0.0707], ["N", 0.6667, 0.3333, 0.0707], ["N", 0.8333, 0.6667, 0.0707], ["N", 0.8333, 0.1667, 0.0707], ["Ga", 0.0, 0.5, 0.1134], ["Ga", 0.1667, 0.8333, 0.1134], ["Ga", 0.0, 0.0, 0.1134], ["Ga", 0.1667, 0.3333, 0.1134], ["Ga", 0.3333, 0.6667, 0.1134], ["Ga", 0.3333, 0.1667, 0.1134], ["Ga", 0.5, 0.5, 0.1134], ["Ga", 0.6667, 0.8333, 0.1134], ["Ga", 0.5, 0.0, 0.1134], ["Ga", 0.6667, 0.3333, 0.1134], ["Ga", 0.8333, 0.6667, 0.1134], ["Ga", 0.8333, 0.1667, 0.1134], ["N", 0.1667, 0.6667, 0.1274], ["N", 0.3333, 1.0, 0.1274], ["N", 0.1667, 0.1667, 0.1274], ["N", 0.3333, 0.5, 0.1274], ["N", 0.5, 0.8333, 0.1274], ["N", 0.5, 0.3333, 0.1274], ["N", 0.6667, 0.6667, 0.1274], ["N", 0.8333, 1.0, 0.1274], ["N", 0.6667, 0.1667, 0.1274], ["N", 0.8333, 0.5, 0.1274], ["N", 0.0, 0.8333, 0.1274], ["N", 1.0, 0.3333, 0.1274], ["Ga", 0.1667, 0.6667, 0.1701], ["Ga", 0.3333, 1.0, 0.1701], ["Ga", 0.1667, 0.1667, 0.1701], ["Ga", 0.3333, 0.5, 0.1701], ["Ga", 0.5, 0.8333, 0.1701], ["Ga", 0.5, 0.3333, 0.1701], ["Ga", 0.6667, 0.6667, 0.1701], ["Ga", 0.8333, 1.0, 0.1701], ["Ga", 0.6667, 0.1667, 0.1701], ["Ga", 0.8333, 0.5, 0.1701], ["Ga", 0.0, 0.8333, 0.1701], ["Ga", 1.0, 0.3333, 0.1701], ["N", 0.0, 0.5, 0.1841], ["N", 0.1667, 0.8333, 0.1841], ["N", 0.0, 0.0, 0.1841], ["N", 0.1667, 0.3333, 0.1841], ["N", 0.3333, 0.6667, 0.1841], ["N", 0.3333, 0.1667, 0.1841], ["N", 0.5, 0.5, 0.1841], ["N", 0.6667, 0.8333, 0.1841], ["N", 0.5, 0.0, 0.1841], ["N", 0.6667, 0.3333, 0.1841], ["N", 0.8333, 0.6667, 0.1841], ["N", 0.8333, 0.1667, 0.1841], ["Ga", 0.0, 0.5, 0.2269], ["Ga", 0.1667, 0.8333, 0.2269], ["Ga", 0.0, 0.0, 0.2269], ["Ga", 0.1667, 0.3333, 0.2269], ["Ga", 0.3333, 0.6667, 0.2269], ["Ga", 0.3333, 0.1667, 0.2269], ["Ga", 0.5, 0.5, 0.2269], ["Ga", 0.6667, 0.8333, 0.2269], ["Ga", 0.5, 0.0, 0.2269], ["Ga", 0.6667, 0.3333, 0.2269], ["Ga", 0.8333, 0.6667, 0.2269], ["Ga", 0.8333, 0.1667, 0.2269], ["N", 0.1667, 0.6667, 0.2408], ["N", 0.3333, 1.0, 0.2408], ["N", 0.1667, 0.1667, 0.2408], ["N", 0.3333, 0.5, 0.2408], ["N", 0.5, 0.8333, 0.2408], ["N", 0.5, 0.3333, 0.2408], ["N", 0.6667, 0.6667, 0.2408], ["N", 0.8333, 1.0, 0.2408], ["N", 0.6667, 0.1667, 0.2408], ["N", 0.8333, 0.5, 0.2408], ["N", 0.0, 0.8333, 0.2408], ["N", 1.0, 0.3333, 0.2408], ["H", 0.3333, 1.0, 0.2631], ["H", 0.1667, 0.1667, 0.2631], ["H", 0.3333, 0.5, 0.2631], ["H", 0.5, 0.8333, 0.2631], ["H", 0.6667, 0.6667, 0.2631], ["H", 0.6667, 0.1667, 0.2631], ["H", 0.8333, 0.5, 0.2631], ["H", 0.0, 0.8333, 0.2631], ["H", 1.0, 0.3333, 0.2631], ["O", 0.2122, 0.8878, 0.6544], ["O", 0.9774, 0.7018, 0.699], ["O", 0.5671, 0.0906, 0.7641], ["O", 0.5965, 0.262, 0.7094], ["O", 0.2423, 0.534, 0.8874], ["O", 0.2553, 0.988, 0.7909], ["Sm", 0.1855, 0.7258, 0.6871], ["Sm", 0.7512, 0.2252, 0.9427], ["O", 0.772, 0.8673, 0.7561], ["Sm", 0.6935, 0.0043, 0.6799], ["O", 0.9174, 0.3856, 0.7076], ["O", 0.89, 0.6755, 0.964], ["Sm", 0.0303, 0.8373, 0.9305], ["O", 0.0577, 0.2456, 0.7079], ["O", 0.3143, 0.661, 0.9566], ["O", 0.8319, 0.2087, 0.844], ["O", 0.7636, 0.9173, 0.8565], ["Sm", 0.4676, 0.6119, 0.9333], ["O", 0.0242, 0.7052, 0.7895], ["Sm", 0.3107, 0.0052, 0.8656], ["Ta", 0.0307, 0.3592, 0.6781], ["O", 0.8886, 0.7649, 0.8308], ["O", 0.7924, 0.0954, 0.7285], ["Sm", 0.3436, 0.4131, 0.8659], ["Ta", 0.1728, 0.6357, 0.8642], ["Sm", 0.8363, 0.379, 0.8718], ["O", 0.5514, 0.0271, 0.9595], ["Ta", 0.9238, 0.0624, 0.7484], ["O", 0.3308, 0.7056, 0.6514], ["O", 0.3134, 0.8103, 0.8834], ["Sm", 0.1341, 0.1233, 0.6804], ["O", 0.177, 0.3787, 0.9607], ["O", 0.6295, 0.7963, 0.7082], ["O", 0.0965, 0.226, 0.7654], ["O", 0.3229, 0.0271, 0.9125], ["O", 0.6545, 0.6371, 0.7928], ["O", 0.0255, 0.5075, 0.839], ["O", 0.0016, 0.9541, 0.7852], ["O", 0.5309, 0.4897, 0.9004], ["Sm", 0.1112, 0.1758, 0.939], ["Sm", 0.8079, 0.4774, 0.6793], ["Sm", 0.7501, 0.2995, 0.7431], ["O", 0.8679, 0.2062, 0.6559], ["O", 0.6281, 0.3122, 0.964], ["O", 0.5626, 0.0132, 0.6466], ["Sm", 0.38, 0.8745, 0.9328], ["O", 0.8657, 0.1227, 0.9618], ["Sm", 0.963, 0.1261, 0.8686], ["O", 0.3963, 0.3751, 0.8166], ["O", 0.1653, 0.7979, 0.8394], ["O", 0.5586, 0.8282, 0.9091], ["O", 0.3261, 0.1902, 0.651], ["O", 0.6818, 0.3241, 0.908], ["Sm", 0.4296, 0.0718, 0.6697], ["Sm", 0.217, 0.4397, 0.739], ["O", 0.7984, 0.7293, 0.914], ["Sm", 0.4403, 0.5912, 0.8049], ["Sm", 0.649, 0.1095, 0.8107], ["O", 0.7322, 0.4826, 0.8502], ["Sm", 0.9924, 0.3292, 0.8063], ["O", 0.6755, 0.5672, 0.6978], ["O", 0.48, 0.5008, 0.6509], ["O", 0.9443, 0.2743, 0.9059], ["O", 0.013, 0.5028, 0.654], ["O", 0.4121, 0.4606, 0.7204], ["O", 0.1868, 0.8229, 0.9593], ["Sm", 0.8262, 0.7863, 0.6789], ["O", 0.6264, 0.3134, 0.6517], ["Sm", 0.4456, 0.2547, 0.9262], ["O", 0.6332, 0.7715, 0.9632], ["Sm", 0.4501, 0.6415, 0.6784], ["O", 0.0303, 0.5995, 0.8947], ["O", 0.1364, 0.0307, 0.841], ["O", 0.8425, 0.0945, 0.7864], ["Ta", 0.0712, 0.8703, 0.815], ["O", 0.2081, 0.7998, 0.7404], ["Sm", 0.6207, 0.6182, 0.7412], ["O", 0.1489, 0.5086, 0.779], ["O", 0.419, 0.6625, 0.7583], ["O", 0.7892, 0.3361, 0.7928], ["O", 0.9665, 0.9781, 0.6519], ["O", 0.5209, 0.481, 0.9609], ["Sm", 0.7181, 0.6623, 0.8693], ["O", 0.5222, 0.6382, 0.851], ["Sm", 0.1012, 0.4915, 0.9317], ["Sm", 0.7221, 0.5193, 0.9381], ["O", 0.3054, 0.1283, 0.7081], ["O", 0.2659, 0.2491, 0.8992], ["O", 0.51, 0.0442, 0.8492], ["O", 0.3103, 0.6669, 0.8327], ["O", 0.8394, 0.647, 0.6479], ["Sm", 0.3655, 0.0335, 0.7423], ["O", 0.66, 0.8182, 0.6522], ["O", 0.2938, 0.1737, 0.9616], ["O", 0.1261, 0.2748, 0.8357], ["O", 0.5624, 0.8658, 0.8035], ["O", 0.4603, 0.94, 0.7071], ["Sm", 0.7753, 0.8713, 0.8071], ["O", 0.1541, 0.3234, 0.6533], ["O", 0.9844, 0.0052, 0.9055], ["O", 0.981, 0.9669, 0.72], ["O", 0.9243, 0.4342, 0.9611], ["Sm", 0.7759, 0.9208, 0.9315], ["Sm", 0.5231, 0.8422, 0.8604], ["Sm", 0.7961, 0.541, 0.8035], ["O", 0.9873, 0.9636, 0.962], ["Sm", 0.214, 0.185, 0.802], ["O", 0.2009, 0.5268, 0.6964], ["Sm", 0.4781, 0.3574, 0.6866], ["Sm", 0.5751, 0.8927, 0.7481], ["O", 0.7873, 0.5447, 0.7517], ["Sm", 0.24, 0.7284, 0.7886], ["Sm", 0.9857, 0.7686, 0.7439]]}, "definitions": "The barrier for holes is the channel's valence edge less the insulator's, and that for electrons is the insulator's conduction edge less the channel's. By our own rule, the glass's valence edge passes over one filled level for every 20 anions, which in oxides usually puts it 0.2 to 0.7 eV under the highest, and with nitrogen can put it further. Its conduction edge passes over up to as many empty levels that are spread over fewer than ten atoms.", "run_times": ["r²SCAN and HSE06 on the channel's crystal in our DFT code (4 atoms): 11 s on 16 vCPUs (Intel Xeon).", "melt, quench and vibrations of the glass with PET-MAD, 6 runs (99 atoms): 918 to 1,088 s each on 4 vCPUs (Intel Xeon).", "r²SCAN relaxation of the glass in our DFT code, 6 runs (99 atoms): 231 to 822 s each on 16 vCPUs (AMD EPYC, Intel Xeon).", "levels of the glass in our DFT code, once with HSE06 and twice with dielectric-dependent PBE0, 6 runs (99 atoms): 225 to 542 s each on 16 vCPUs (AMD EPYC, Intel Xeon).", "melt and quench of the insulator on the channel with PET-MAD, 10 runs (281 atoms): 718 to 1,325 s each on 16 vCPUs (AMD EPYC, Intel Xeon).", "r²SCAN relaxation of the stack in our DFT code, 10 runs (371 atoms): 453 to 1,570 s each on 16 vCPUs (AMD EPYC, Intel Xeon)."]}